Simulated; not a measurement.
{"formula": "ScV3O9", "space_group": "C2/c", "property": "electronic permittivity and Born charges", "method": {"name": "HSE06 perturbation theory, with the ions held, on the structure from r²SCAN", "program": "dft", "known_error": "In our tests of HSE06 on 19 crystals without moments, the electronic permittivity was typically 2% from the measured one, and at worst 35% too low."}, "notes": ["Those differ slightly, which adds to the error of any difference between the runs, and can by itself fail a check.", "The indices and the reflectance, at normal incidence, hold well below the gap and above the vibrations, and the polarisability is by Clausius and Mossotti's relation. A single permittivity is a mean over directions, and the single index and the reflectance follow from the mean electronic permittivity. The principal indices are listed lowest first, and the birefringence is their spread.", "Tensors have x along a and y in the plane of a and b, and a Born tensor is that of the atom at its site's listed position, with a row for each direction of the field. An element's sites are numbered in the structure's order.", "The structure's stability wasn't tested in HSE06.", "The remaining notes are on the crystal's structure and ground state.", "In our tests on thirteen oxides of pentavalent V, the gap in r²SCAN was from 13% narrower than the measured one to 30% wider, and more often wider."], "caution": "Some of these results are doubtful; see the notes after them.", "structure": {"cell": {"a": 14.39, "b": 7.134, "c": 10.293, "beta": 125.99}, "sites": [["Sc", "4c", 0.25, 0.25, 0], ["V", "4e", 0, 0.4683, 0.25], ["V", "8f", 0.1172, 0.1023, 0.1774], ["O", "4a", 0, 0, 0], ["O", "8f", 0.0698, 0.3236, 0.1935], ["O", "8f", 0.0976, 0.3986, 0.9019], ["O", "8f", 0.1575, 0.0309, 0.8341], ["O", "8f", 0.2251, 0.1281, 0.1627]], "relaxed_in": "r²SCAN", "starting_structure": "a calculated one from the Alexandria database"}, "values": {"electronic_permittivity": 3.46, "refractive_index": 1.86, "principal_refractive_indices": [1.847, 1.858, 1.879], "birefringence": 0.032, "reflectance_below_the_gap": 0.091, "electronic_polarisability_Å3_per_formula_unit": 23.0, "electronic_permittivity_tensor": [[3.45, 0, -0.01], [0, 3.53, 0], [-0.01, 0, 3.41]], "born_charges_e": [{"site": "Sc", "mean": 5.39, "tensor": [[5.56, 0.44, -1.23], [-0.99, 5.34, -0.19], [1.41, 0.56, 5.26]]}, {"site": "V1", "mean": 4.79, "tensor": [[4.97, 0, 0.43], [0, 5.37, 0], [-0.45, 0, 4.03]]}, {"site": "V2", "mean": 4.72, "tensor": [[4.49, -0.84, 0.21], [0.42, 4.72, 0.19], [-0.44, 0.53, 4.94]]}, {"site": "O1", "mean": -2.44, "tensor": [[-1.04, -0.55, -1.31], [-0.87, -1.68, -2.19], [-1.62, -2.03, -4.6]]}, {"site": "O2", "mean": -2.37, "tensor": [[-2.73, 2.54, 0.63], [2.4, -3.63, -0.67], [0.94, -1.09, -0.77]]}, {"site": "O3", "mean": -2.13, "tensor": [[-1.78, 0.97, -1.0], [1.26, -2.25, 1.81], [-1.13, 1.4, -2.36]]}, {"site": "O4", "mean": -2.04, "tensor": [[-0.8, -0.01, 0.2], [0.27, -2.29, -1.69], [0.25, -1.93, -3.04]]}, {"site": "O5", "mean": -2.04, "tensor": [[-3.93, -0.77, 1.02], [-0.79, -1.07, 0.27], [0.71, 0.15, -1.12]]}]}, "ground_state": {"method": "r²SCAN", "program": "dft", "energy_above_hull_meV_per_atom": 0, "magnetic_order": "none"}, "notes_on_the_results": {"notes": ["The field's k-mesh was a little too coarse. So HSE06's response is corrected by two thirds of the change that r²SCAN shows from that mesh to a converged one, since HSE06's electronic permittivity changed by about that share in our tests. Uncorrected, the mean electronic permittivity is 3.44."]}, "run_times": {"this_property": ["HSE06 single point (26 atoms, 8 k-points): 26 s on 16 vCPUs (AMD EPYC).", "HSE06 DFPT permittivity and Born charges with their ground state (26 atoms, 8 k-points): 17 min on 16 vCPUs (AMD EPYC).", "r²SCAN DFPT permittivity and Born charges with their ground state (26 atoms, 8 k-points): 92 s on 16 vCPUs (AMD EPYC).", "r²SCAN DFPT permittivity and Born charges with their ground state (26 atoms, 24 k-points, further k-points of its own for the field's response): 21 s on 16 vCPUs (AMD EPYC).", "Together these used 5.2 vCPU-hours."]}}